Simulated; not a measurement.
{"formula": "TiCoRhSn", "space_group": "F-43m", "property": "magnetic moments under pressure", "method": {"name": "r²SCAN, from cells of slightly less and more volume with the shape and atoms relaxed, at 0 K", "program": "dft", "known_error": "In our tests of r²SCAN on three strongly magnetic metals, the net moment's fall with pressure was within 12% of the measured one in two of them, but three times too small in YFe₂, and in 29 crystals whose d ln m/d ln V was 1 or more, another meta-GGA found no magnetic order in half, and typically differed by a factor of two in the rest."}, "notes": ["The values leave out spin–orbit coupling.", "The remaining notes are on the crystal's structure and ground state.", "r²SCAN puts the magnetic metals Cr, Fe and Co too low in energy beside many of their compounds, so one that has been made can seem unstable, most of all where that element is among its competing phases.", "r²SCAN can give a metal moments that are too large, or that the real one lacks, and can choose the wrong order."], "values": {"log_moment_slope_with_log_volume": 0.24, "hydrostatic_bulk_modulus_GPa": 180}, "structure": {"cell": {"a": 6.216}, "sites": [["Ti", "4a", 0, 0, 0], ["Co", "4c", 0.25, 0.25, 0.25], ["Rh", "4d", 0.75, 0.75, 0.75], ["Sn", "4b", 0.5, 0.5, 0.5]], "relaxed_in": "r²SCAN", "starting_structure": "a calculated one from the Open Quantum Materials Database"}, "ground_state": {"method": "r²SCAN", "program": "dft", "energy_above_hull_meV_per_atom": 4, "magnetic_order": "ferromagnetic"}, "notes_on_the_results": {"notes": ["With 2% less and more volume (steps of 0.02 in ln V), and the shape and atoms relaxed, in the same magnetic order, the pressure changes by +3.77 and −3.43 GPa, which is a bulk modulus of 180 GPa.", "The integral of the spin density's size, which is 0.56 μB per atom, changes by −0.47% when squeezed and by +0.49% when stretched, so d ln m/d ln V is 0.24. The net moment doesn't change."]}, "run_times": {"this_property": ["r²SCAN relaxation in a fixed cell, 3 runs (4 atoms, 15×15×15 k-mesh, spin-polarised, 1 step): 5 to 16 s each on 16 vCPUs, summing to 27 s."]}}